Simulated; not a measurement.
{"formula": "BaIn2Sn3", "space_group": "P6/mmm", "property": "relaxed structure and formation energy", "method": {"name": "r²SCAN", "program": "dft", "known_error": "On alloys and other crystals with few anions or none in our tests, it missed measured formation enthalpies by 0.05 eV per atom and volumes by 1.5% on average. Its competing phases and elements may have used any of our builds. Put on one zero, their energies agreed within 0.13 meV per atom in nine of ten, but about one magnetic run in fifty ended in another state."}, "notes": ["A learned potential took the relaxation's first steps, and DFT finished it. No distortion of lower symmetry was looked for, except any that an order of spins or orbitals brings, so the crystal may be unstable against one.", "The values with spin–orbit coupling rest on a further run, with no atom moved. All the others leave it out.", "The hull is built from a list of measured and predicted phases of these elements, in the same method. Most of those were relaxed by a learned potential and then loosely by DFT, which in a few left the potential's cell as it was.", "The states at the Fermi level are averaged over about 0.1 eV.", "The formation energy is relative to bcc Ba, tetragonal In and grey Sn.", "Our list of phases has no other structure of this formula, so none was compared.", "r²SCAN puts grey tin, the reference for Sn, about 0.1 eV per atom too far below white tin, the metal (against the real difference in Mehl et al., arXiv:2010.07168). So a metal's formation energy can be about 0.1 eV too high for each Sn atom, as our fit to measured intermetallics also finds, with a wide scatter. That changes its energy above the hull only where elemental Sn is a competing phase."], "structure": {"cell": {"a": 6.493, "c": 5.164}, "sites": [["Ba", "1a", 0, 0, 0], ["In", "2c", "1/3", "2/3", 0], ["Sn", "3g", 0.5, 0, 0.5]], "relaxed_in": "r²SCAN", "before_relaxation": {"source": "a calculated one from the Alexandria database", "space_group": "P6/mmm", "cell": {"a": 6.554, "c": 5.199}, "sites": [["Ba", "1a", 0, 0, 0], ["In", "2c", "1/3", "2/3", 0], ["Sn", "3g", 0.5, 0, 0.5]]}}, "values": {"formation_energy_eV_per_atom": -0.215, "energy_above_hull_meV_per_atom": 173, "cohesive_energy_eV_per_atom": 2.98, "band_gap_eV": 0.0, "states_at_fermi_level_per_eV_per_atom": 0.5, "unenhanced_sommerfeld_coefficient_mJ_per_K2_per_mol_of_atoms": 1.18, "density_g_per_cm3": 6.37, "volume_Å3_per_atom": 31.43, "magnetic_order": "none", "formation_energy_with_spin_orbit_eV_per_atom": -0.214, "band_gap_with_spin_orbit_eV": 0.0, "states_at_fermi_level_with_spin_orbit_per_eV_per_atom": 0.51, "dimensions_of_bonding": 3, "is_polar": false, "nearest_neighbours_Å": {"In–Sn": 3.19, "Ba–In": 3.75}, "neighbours": {"Ba": "6 In at 3.75 Å and 12 Sn at 4.15 Å", "In": "6 Sn at 3.19 Å, 3 In at 3.75 Å and 3 Ba at 3.75 Å", "Sn": "4 In at 3.19 Å, 4 Sn at 3.25 Å and 4 Ba at 4.15 Å [icosahedron]"}, "lowest_mixture_of_other_formulas": [{"formula": "BaIn4", "space_group": "I4/mmm", "share_of_atoms": 0.417, "formation_energy_eV_per_atom": -0.513, "structure_is_from": "the Materials Project"}, {"formula": "Sn", "share_of_atoms": 0.333}, {"formula": "BaSn2", "space_group": "P-3m1", "share_of_atoms": 0.25, "formation_energy_eV_per_atom": -0.696, "structure_is_from": "the Materials Project"}], "energy_above_that_mixture_meV_per_atom": 173}, "notes_on_the_results": {"notes": ["No moments survive from a start with parallel spins."]}, "run_times": {"relaxation_and_ground_state": ["The learned potential PET-MAD, first guess at the structure, which DFT may not use (6 atoms): 13 s on 4 vCPUs (AMD EPYC).", "r²SCAN single point, 4 runs (6 atoms): from 3 s (189 k-points, light settings) to 7 s (640 k-points) on 4 vCPUs (AMD EPYC), summing to 20 s.", "r²SCAN relaxation (6 atoms, 288 k-points, 5 steps): 9 s on 4 vCPUs (AMD EPYC).", "r²SCAN relaxation (6 atoms, 640 k-points, 7 steps): 7 s on 16 vCPUs (AMD EPYC).", "r²SCAN single point with band energies (6 atoms, 288 k-points, bands at 116 k-points): 7 s on 4 vCPUs (AMD EPYC).", "r²SCAN single point with density of states (6 atoms, 150 k-points, 1,200-point k-mesh for the density of states): 7 s on 4 vCPUs (AMD EPYC).", "r²SCAN+SOC single point with density of states (6 atoms, 150 k-points, 1,200-point k-mesh for the density of states): 8 s on 16 vCPUs (AMD EPYC).", "Together these used 7.7 vCPU-minutes."]}}